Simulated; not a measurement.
{"formula": "KZn2Cl5", "space_group": "P2_1/m", "property": "relaxed structure and formation energy", "method": {"name": "r²SCAN+rVV10", "program": "dft"}, "notes": ["A learned potential took the relaxation's first steps, and DFT finished it. No distortion of lower symmetry was looked for, except any that an order of spins or orbitals brings, so the crystal may be unstable against one.", "The hull is built from a list of measured and predicted phases of these elements, in the same method. Most of those were relaxed by a learned potential and then loosely by DFT, which in a few left the potential's cell as it was.", "A label such as Cl1 counts that element's sites, in the structure's order.", "The formation energy is relative to bcc K, hcp Zn and Cl₂ molecules.", "Our list of phases has no other structure of this formula, so none was compared.", "The gap of a halide in r²SCAN+rVV10 is typically 25 to 35% too narrow, by our tests."], "values": {"formation_energy_eV_per_atom": -1.625, "energy_above_hull_meV_per_atom": 36, "cohesive_energy_eV_per_atom": 2.98, "band_gap_eV": 4.82, "gap_is_direct": true, "least_direct_gap_eV": 4.82, "density_g_per_cm3": 2.48, "volume_Å3_per_atom": 29.06, "magnetic_order": "none", "dimensions_of_bonding": 3, "is_polar": false, "nearest_neighbours_Å": {"Zn–Cl": 2.19, "K–Cl": 3.17}, "neighbours": {"K": "7 Cl (2 at 3.17, 1 at 3.20 and 4 at 3.21 Å)", "Zn": "4 Cl (1 at 2.19, 2 at 2.29 and 1 at 2.35 Å) [ZnCl₄ tetrahedron, angles 93 to 123°]", "Cl1": "2 Zn at 2.29 Å (111° apart) and 1 K at 3.20 Å", "Cl2": "1 Zn at 2.19 Å and 2 K at 3.17 and 3.21 Å", "Cl3": "2 Zn at 2.29 and 2.35 Å (87° apart) and 1 K at 3.21 Å"}, "shortest_distances_of_other_pairs_Å": {"Zn–Zn": 3.2}, "lowest_mixture_of_other_formulas": [{"formula": "ZnCl2", "space_group": "P4_2/nmc", "share_of_atoms": 0.562, "formation_energy_eV_per_atom": -1.424, "structure_is_from": "the Materials Project"}, {"formula": "K2ZnCl4", "space_group": "Pna2_1", "share_of_atoms": 0.438, "formation_energy_eV_per_atom": -1.967}], "energy_above_that_mixture_meV_per_atom": 36}, "structure": {"cell": {"a": 6.206, "b": 10.357, "c": 7.252, "beta": 93.95}, "sites": [["K", "2e", 0.0001, 0.25, 0.1047], ["Zn", "4f", 0.4715, 0.0679, 0.6951], ["Cl", "2e", 0.679, 0.25, 0.7398], ["Cl", "4f", 0.2327, 0.0267, 0.8951], ["Cl", "4f", 0.29, 0.0828, 0.3999]], "relaxed_in": "r²SCAN+rVV10", "before_relaxation": {"source": "a calculated one from the Alexandria database", "space_group": "P2_1/m", "cell": {"a": 6.677, "b": 10.597, "c": 7.413, "beta": 94.75}, "sites": [["K", "2e", 0.0134, 0.25, 0.0796], ["Zn", "4f", 0.4501, 0.0669, 0.6865], ["Cl", "2e", 0.6332, 0.25, 0.7551], ["Cl", "4f", 0.225, 0.0202, 0.8786], ["Cl", "4f", 0.3091, 0.0798, 0.3846]]}}, "notes_on_the_results": {"notes": ["Through its 4 Cl, Zn shares an edge with 1 Zn, and a corner with 1 Zn (Zn–Cl–Zn 111°). That count leaves out K.", "No moments survive from a start with parallel spins.", "The band gap is direct, at Γ."], "on_the_method": {"known_error": "On compounds with a large volume per atom in our tests, it missed measured formation enthalpies by 0.06 eV per atom and volumes by 1.7% on average. Its competing phases and elements may have used any of our builds. Put on one zero, their energies agreed within 0.13 meV per atom in nine of ten, but about one magnetic run in fifty ended in another state."}}, "run_times": {"relaxation_and_ground_state": ["The learned potential PET-MAD, first guess at the structure, which DFT may not use (16 atoms): 15 s on 4 vCPUs (AMD EPYC).", "r²SCAN+rVV10 single point, 2 runs (16 atoms): 7 s (24 k-points, spin-polarised) and 12 s (90 k-points) on 16 vCPUs.", "r²SCAN+rVV10 relaxation (16 atoms, 24 k-points, 7 steps): 9 s on 16 vCPUs (AMD EPYC).", "r²SCAN+rVV10 single point with band energies, 2 runs (16 atoms, 24 k-points): 6 s (bands at 20 k-points) and 8 s (bands at 75 k-points) on 16 vCPUs (AMD EPYC).", "Together these used 12 vCPU-minutes."]}}